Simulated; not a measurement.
{"formula": "TiCuGa", "space_group": "P-6m2", "property": "plasma frequency and Fermi velocity", "method": {"name": "r²SCAN", "program": "The DFT code and BoltzTraP2 26.3.1", "known_error": "In our tests on 28 metals, its plasma frequencies missed the measured ones by 13% in the median and were mostly too high, most of all in the magnets Fe and FeSn, at 1.7 and 2.6 times the measured."}, "notes": ["BoltzTraP2 interpolated the bands from 392 irreducible k-points. The sums over the Fermi surface are at 300 K, without spin–orbit coupling. The plasma frequency is Drude's, unscreened. All electrons are taken to have one mean free path λ, which isn't calculated. Correlations that make electrons heavier are left out.", "These are the figures of the magnetic order that is given, and can change much with that order."], "caution": "The crystal's structure or ground state is in some doubt; see the notes after the results.", "structure": {"cell": {"a": 4.146, "c": 2.897}, "sites": [["Ti", "1a", 0, 0, 0], ["Cu", "1d", "1/3", "2/3", 0.5], ["Ga", "1f", "2/3", "1/3", 0.5]], "relaxed_in": "r²SCAN", "starting_structure": "a calculated one from the Alexandria database"}, "values": {"plasma_frequency_eV": 3.61, "rms_fermi_velocity_1e5_m_per_s": 3.38, "resistivity_times_mean_free_path_1e-16_ohm_m2": 13.4, "lowest_plasma_frequency_eV": 2.72, "highest_plasma_frequency_eV": 4.94, "resistivity_times_mean_free_path_along_best_axis_1e-16_ohm_m2": 7.7, "resistivity_times_mean_free_path_along_worst_axis_1e-16_ohm_m2": 21.2}, "ground_state": {"method": "r²SCAN", "program": "dft", "energy_above_hull_meV_per_atom": 8, "magnetic_order": "antiferromagnetic"}, "notes_on_the_results": {"notes": ["The plasma frequency is 2.72 eV in the ab plane and 4.94 along c, with a root mean square of 3.61. On their own k-mesh, these sums have 0.63 states per eV and atom at the Fermi level.", "The resistivity times λ is 21.2 × 10⁻¹⁶ Ω m² in the ab plane and 7.70 along c, with a harmonic mean of 13.4.", "The remaining notes are on the crystal's structure and ground state.", "The crystal lies 8 meV per atom above another structure of this formula, one built by analogy with a form of HfCuGa, in space group P6_3/mmc.", "DFT often gives a metal weak moments that the real one lacks, so this one's may not be real."]}, "run_times": {"this_property": ["r²SCAN single point with band energies, 3 runs (6 atoms, 2,944 k-points, spin-polarised): from 23 s (bands at 156 k-points) to 34 s (bands at 320 k-points) on 16 vCPUs (AMD EPYC), summing to 87 s.", "BoltzTraP2, band interpolation and Boltzmann transport, 2 runs (6 atoms, 12 bands): 8 s (156 irreducible k-points) and 8 s (392 irreducible k-points) on 4 vCPUs (AMD EPYC).", "Together these used 24 vCPU-minutes."]}}